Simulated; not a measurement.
{"formula": "VWAsP", "space_group": "Pmn2_1", "property": "relaxed structure and formation energy", "method": {"name": "r²SCAN", "program": "our DFT code", "known_error": "On magnetic metals in our tests, it missed measured formation enthalpies by 0.08 eV per atom and volumes by 2% on average. Its competing phases and elements may have used any of our builds. Put on one zero, their energies agreed within 0.13 meV per atom in nine of ten, but about one magnetic run in fifty ended in another state."}, "notes": ["A learned potential took the relaxation's first steps, and DFT finished it. No distortion of lower symmetry was looked for, except any that an order of spins or orbitals brings, so the crystal may be unstable against one.", "The values with spin–orbit coupling rest on a further run, with no atom moved and the spins started along c. All the others leave it out. In our tests on six compounds, our DFT code and VASP differed by 0.01 eV per atom on average in the coupling's effect on the formation energy.", "The hull is built from a list of measured and predicted phases of these elements, in the same method. Most of those were relaxed by a learned potential and then loosely by DFT, which in a few left the potential's cell as it was.", "In our tests the cohesive energies of 22 transition metals missed by 0.4 eV per atom on average, and a compound carries its elements' errors in proportion.", "The states at the Fermi level are averaged over about 0.1 eV.", "Our list of phases has no other structure of this formula, so none was compared.", "r²SCAN can give a metal moments that are too large, or that the real one lacks, and can choose the wrong order."], "structure": {"cell": {"a": 3.319, "b": 5.78, "c": 6.253}, "sites": [["V", "2a", 0, 0.2327, 0], ["W", "2a", 0, 0.7556, 0.1238], ["As", "2a", 0, 0.56, 0.7406], ["P", "2a", 0, 0.0524, 0.3865]], "relaxed_in": "r²SCAN", "before_relaxation": {"source": "a calculated one, made by putting other elements into a structure from the Materials Project or the Crystallography Open Database and relaxing it with the learned potential PET-OMat", "space_group": "Pmn2_1", "cell": {"a": 3.304, "b": 5.828, "c": 6.242}, "sites": [["V", "2a", 0, 0.231, 0], ["W", "2a", 0, 0.7547, 0.1291], ["As", "2a", 0, 0.5644, 0.7447], ["P", "2a", 0, 0.0563, 0.3897]]}}, "values": {"formation_energy_eV_per_atom": -0.481, "energy_above_hull_meV_per_atom": 61, "cohesive_energy_eV_per_atom": 5.21, "band_gap_eV": 0.0, "states_at_fermi_level_per_eV_per_atom": 0.43, "unenhanced_sommerfeld_coefficient_mJ_per_K2_per_mol_of_atoms": 1.02, "density_g_per_cm3": 9.43, "volume_Å3_per_atom": 14.99, "magnetic_order": "antiferromagnetic", "kind_of_order_is_decided_in_this_method": true, "net_moment_μB_per_formula_unit": 0.0, "formation_energy_with_spin_orbit_eV_per_atom": -0.469, "band_gap_with_spin_orbit_eV": 0.0, "states_at_fermi_level_with_spin_orbit_per_eV_per_atom": 0.43, "dimensions_of_bonding": 3, "is_polar": true, "nearest_neighbours_Å": {"W–P": 2.37, "V–P": 2.44, "V–As": 2.49}, "neighbours": {"V": "3 P (2 at 2.44 and 1 at 2.63 Å), 3 As (1 at 2.49 and 2 at 2.54 Å), 4 W (1 at 2.86, 2 at 2.88 and 1 at 3.12 Å) and 2 V at 3.32 Å [VP₃As₃ octahedron, angles 69 to 109°]", "W": "3 P (1 at 2.37 and 2 at 2.49 Å), 3 As (2 at 2.57 and 1 at 2.65 Å), 4 V (1 at 2.86, 2 at 2.88 and 1 at 3.12 Å) and 2 W at 3.32 Å [WP₃As₃ octahedron, angles 70 to 108°]", "As": "3 V (1 at 2.49 and 2 at 2.54 Å), 3 W (2 at 2.57 and 1 at 2.65 Å) and 2 P at 2.93 Å", "P": "3 W (1 at 2.37 and 2 at 2.49 Å), 3 V (2 at 2.44 and 1 at 2.63 Å) and 2 As at 2.93 Å"}, "lowest_mixture_of_other_formulas": [{"formula": "VAs", "space_group": "Cmcm", "share_of_atoms": 0.5, "formation_energy_eV_per_atom": -0.658, "structure_is_from": "the Materials Project"}, {"formula": "WP", "space_group": "P-6m2", "share_of_atoms": 0.5, "formation_energy_eV_per_atom": -0.426, "structure_is_by_analogy": true}], "energy_above_that_mixture_meV_per_atom": 61}, "notes_on_the_results": {"notes": ["Through its 3 As and 3 P, V shares faces with 2 W, edges with 2 V and 4 W, and corners with 8 V (V–P/As–V 122 to 138°) and 4 W. Through its 3 As and 3 P, W shares faces with 2 V, edges with 4 V and 2 W, and corners with 4 V and 8 W (W–P/As–W 124 to 137°).", "The formation energy is relative to bcc V, bcc W, black As (not its usual form) and black P (measured enthalpies usually start from red P or else from white P, which lies higher)."]}, "run_times": {"relaxation_and_ground_state": ["Our DFT code, r²SCAN single point, 13 runs (8 atoms): from 13 s (270 k-points, light settings) to 32 s (280 k-points, spin-polarised, light settings) on 4 vCPUs (AMD EPYC), summing to 5.2 min.", "Our DFT code, r²SCAN single point, 13 runs (spin-polarised): from 17 s (16 atoms, 160 k-points, light settings) to 62 s (16 atoms, 448 k-points) on 16 vCPUs, summing to 6.5 min.", "Our DFT code, r²SCAN relaxation, 3 runs (spin-polarised): from 24 s (8 atoms, 320 k-points, 6 steps) to 75 s (16 atoms, 180 k-points, 7 steps) on 16 vCPUs (AMD EPYC), summing to 2.1 min.", "Our DFT code, r²SCAN single point (16 atoms, 160 k-points, spin-polarised, light settings): 43 s on 16 vCPUs (AMD EPYC).", "Our DFT code, r²SCAN single point with band energies (16 atoms, 448 k-points, bands at 272 k-points, spin-polarised): 95 s on 16 vCPUs (AMD EPYC).", "Our DFT code, r²SCAN single point with density of states (16 atoms, 96 k-points, 768-point k-mesh for the density of states, spin-polarised): 47 s on 16 vCPUs (AMD EPYC).", "Our DFT code, r²SCAN+SOC single point with density of states (16 atoms, 96 k-points, 768-point k-mesh for the density of states): 2.1 min on 16 vCPUs (AMD EPYC).", "Together these used 4.0 vCPU-hours."]}}